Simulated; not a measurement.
{"formula": "Na2NiCrF7", "space_group": "Imma", "property": "orbital make-up of the electronic states", "method": {"name": "r²SCAN+U (U = 2.4 eV on Ni and 1 eV on Cr), with Löwdin's projections of the states", "program": "our DFT code", "known_error": "In our tests on eleven compounds of Cr to Ni, VASP's U, which acts on other orbitals than our DFT code's, gave the d states 1 to 9 points more of the valence edge, in one made the lowest empty state another band's, and moved the d states' centre up by up to 0.4 eV and the anion's p down by up to 0.6 in the five where those were compared, while another choice of orbitals often changes a share by 10 to 60% of itself."}, "notes": ["Our DFT code projects the states on free atoms' orbitals, made orthogonal by Löwdin's method, and our own script averages over energy, so counts and shares are approximate.", "A shell's centre is the mean energy of the middle 80% of its filled states, over all its element's atoms, and its marks are the means around their 10% and 90% points. Its count includes its share of the bonds, so a formally empty shell has one too.", "What a shell has below the lowest energy that is counted, as in the 2s bands of N, O and F, is left out, so its count can be short.", "Energies are from the valence-band top, and states are counted down to −12 eV. A shell may have gaps between its marks, so its centre is a mean and needn't be a level. Weight in a distant band can pull a mark far out, and the centre too.", "The U lowers the filled states of the shell that it acts on and raises the empty ones, so these figures depend on its size.", "The shares of the highest filled and the lowest empty state are means over any states that are degenerate with them. Those within 0.3 eV can differ, since a flatter band nearby can outweigh that state.", "The rest of the states lies in shells that aren't named, such as most elements' outer s, or in no orbital, as between the atoms. Most metals' empty p shells aren't projected on, so their neighbours' counts and shares take in part of that weight.", "The remaining notes are on the crystal's structure and ground state.", "In our tests on five chlorides and bromides, the gap in r²SCAN with a U was up to 1.5 eV too narrow. We have tested no fluoride, whose gap may be several eV too narrow.", "r²SCAN+U can choose the wrong magnetic order, or give one to a crystal that really has none."], "caution": "The crystal's structure or ground state is in some doubt; see the notes after the results.", "values": {"filled_shells": {"Ni 3d": {"electrons_per_atom": 8.1, "centre_eV": -1.88, "lower_mark_eV": -5.2, "upper_mark_eV": -0.5}, "Cr 3d": {"electrons_per_atom": 3.9, "centre_eV": -1.95, "lower_mark_eV": -5.2, "upper_mark_eV": 0.0}, "F 2p": {"electrons_per_atom": 5.7, "centre_eV": -3.57, "lower_mark_eV": -5.3, "upper_mark_eV": -2.0}}, "shares_within_0.3_eV_of_the_valence_band_top_percent": {"Cr 3d": 60, "F 2p": 27, "Ni 3d": 10, "the rest": 4}, "shares_within_0.3_eV_of_the_conduction_band_bottom_percent": {"Cr 3d": 67, "F 2p": 16, "Ni 3d": 11, "the rest": 7}, "shares_of_the_highest_filled_state_percent": {"Cr 3d": 53, "F 2p": 26, "Ni 3d": 16, "the rest": 4}, "shares_of_the_lowest_empty_state_percent": {"Cr 3d": 55, "Ni 3d": 28, "F 2p": 10, "the rest": 6}, "other_spins_edge_below_the_valence_band_top_eV": 0.13, "other_spins_edge_above_the_conduction_band_bottom_eV": 0.91, "top_and_bottom_have_opposite_spins": false}, "structure": {"cell": {"a": 7.161, "b": 10.209, "c": 7.404}, "sites": [["Na", "4a", 0, 0, 0], ["Na", "4c", 0.25, 0.25, 0.25], ["Ni", "4d", 0.25, 0.25, 0.75], ["Cr", "4b", 0, 0, 0.5], ["F", "4e", 0, 0.25, 0.8576], ["F", "8h", 0, 0.0899, 0.2708], ["F", "16j", 0.1989, 0.1156, 0.5615]], "relaxed_in": "r²SCAN+U (U = 2.4 eV on Ni and 1 eV on Cr)", "starting_structure": "a measured one from the Crystallography Open Database"}, "ground_state": {"method": "r²SCAN+U", "program": "our DFT code", "energy_above_hull_meV_per_atom": 2, "magnetic_order": "ferrimagnetic", "kind_of_order_is_decided_in_this_method": false}, "notes_on_the_results": {"notes": ["The remaining notes are on the crystal's structure and ground state.", "The magnetic order is undecided, since the lowest states are too close to rank with confidence."]}, "run_times": {"this_property": ["Our DFT code, r²SCAN+U single point with density of states (22 atoms, 5×5×5 k-mesh, 10×10×10 k-mesh for the density of states, spin-polarised): 63 s on 16 vCPUs (AMD EPYC)."]}}